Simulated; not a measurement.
{"formula": "BaAu2VSe4", "space_group": "I222", "property": "lattice thermal conductivity", "of": {"temperature_K": 300}, "method": {"name": "the phonons' Boltzmann equation with three-phonon, four-phonon and isotope scattering but none by electrons or spins, and wave-like tunnelling between branches, on forces from r²SCAN+rVV10", "program": "The DFT code, phono3py 4.13 and FourPhonon 1.3, with our own scripts for the force constants", "known_error": "In our tests near 300 K, some in PBEsol, crystals that were too anharmonic for this method or had imaginary modes came out at 0.3 to 4 times the measured value."}, "notes": ["The crystal is taken as perfectly ordered, and any mixing of its elements on one kind of site, as in a solid solution, would usually lower the conductivity, and greatly if their masses differ widely.", "The supercells' electrons are smeared by 0.2 eV, which weakens any anomaly that comes from the Fermi surface.", "Wavevectors q are in the reciprocal axes of the conventional cell.", "The values leave out spin–orbit coupling.", "The remaining notes are on the crystal's structure and ground state.", "r²SCAN+rVV10 can give a metal moments that are too large, or that the real one lacks, and can choose the wrong order."], "caution": "Some of these results are doubtful; see the notes after them.", "structure": {"cell": {"a": 6.542, "b": 7.869, "c": 8.358}, "sites": [["Ba", "2a", 0, 0, 0], ["Au", "4j", 0, 0.5, 0.1686], ["V", "2c", 0, 0, 0.5], ["Se", "8k", 0.1929, 0.18, 0.3316]], "relaxed_in": "r²SCAN+rVV10", "starting_structure": "a calculated one from the Open Quantum Materials Database"}, "values": {"conductivity_W_per_m_K": null}, "ground_state": {"method": "r²SCAN+rVV10", "program": "dft", "energy_above_hull_meV_per_atom": 84, "magnetic_order": "antiferromagnetic", "kind_of_order_is_decided_in_this_method": false}, "notes_on_the_results": {"notes": ["The conductivity isn't settled, since at 300 K the calculated widths of its phonons are on average 8.3% of their frequencies, and we trust this perturbation theory only up to 8%. Without four-phonon scattering, whose calculated rates are unsure once they are so high, the mean width would be 4.8%. The fitted force constants give no imaginary phonon.", "The solution itself came to 0.42 W/(m K), as a mean over directions. That and the figures below may be far off, and count as no values. In our tests, crystals that were too anharmonic mostly came out at 0.4 to 0.9 times their measured conductivities, but CuI at 4 times. The force constants were fitted to the forces in 78 randomly displaced supercells, without the long-range forces of Born charges, which need a gap.", "By direction, the solution came to 0.47 W/(m K) along a, 0.32 along b and 0.48 along c.", "The forces are those of the antiferromagnetic state that was calculated, at 0 K. Its spins then have less symmetry than the crystal, so the fit averages the force constants over their domains, and misses the harmonic forces by 1.8%. Heat that the spins carry is left out, and so is their scattering of phonons. That scattering would lower the lattice's part, above all where the spins are disordered. In r²SCAN+rVV10 the crystal has no gap, or one of under 0.1 eV. Heat that electrons carry, which is most of a good metal's, is left out, and so is their scattering of phonons. In our test, InAs, InSb and black phosphorus, whose calculated gaps are under 0.1 eV, came within 13% of their measured conductivities. Cu, TiC and θ-TaN came within 15% of the lattice's part in published calculations that have that scattering, but W was 4 times as high. Al was about 2 to 3.5 times as high as published even without it. TiN, HfN, TaC and NbC, which were checked for their high values, were 4 to 9 times as high as published lattice parts.", "The heat capacity is 1.47 MJ/(m³ K). In displacements as large as classical thermal motion's, the cubic forces are 25% of the harmonic ones. The strongest bonds set that figure, which says little of a loosely held atom. Over all the modes, most of which carry little heat, the phonons' widths are on average 8.3% of their frequencies, and would be 4.8% without four-phonon scattering. Four-phonon collisions make 24% of the scattering of those that carry the heat.", "Half of the heat is carried by phonons below 27 cm⁻¹, and nine tenths below 94, in a spectrum that reaches 337 and whose widest gap runs from 221 to 279. Half is carried by free paths of over 2.6 nm, in modes that hold 3.3% of the heat capacity. Half is carried by phonons that are faster than 1.1 km/s, and half by those that live longer than 2.9 ps. These medians follow whichever modes still carry the heat, so more scattering can raise them.", "By frequency, in steps of 20 cm⁻¹ from zero, the shares of the heat are 38, 28, 11, 10, 5, 3, 0, 0 and 2%, with 4% above 180. By branch, counted from the lowest at each wavevector, the first 6 carry 20, 24, 9, 7, 7 and 3%, and the other 18 together 31%.", "These are the 8 modes with the largest shares of the heat on this mesh of 1,386 wavevectors, each with its number of equivalent wavevectors, its frequency, speed and lifetime, and their joint share: branch 2 at q = (1/11, 0, 1/7), ×4, 12 cm⁻¹, 1.6 km/s, 30 ps, 2.3%; branch 2 at q = (1/11, 1/9, 1/7), ×8, 13 cm⁻¹, 1.5 km/s, 17 ps, 2.0%; branch 1 at q = (1/11, 0, 0), ×2, 6 cm⁻¹, 1.2 km/s, 78 ps, 1.9%; branch 2 at q = (1/11, 1/9, 0), ×4, 7 cm⁻¹, 1.3 km/s, 40 ps, 1.8%; branch 1 at q = (1/11, 1/9, 1/7), ×8, 8 cm⁻¹, 1.1 km/s, 19 ps, 1.3%; branch 2 at q = (0, 0, 1/7), ×2, 7 cm⁻¹, 1.2 km/s, 46 ps, 1.3%; branch 2 at q = (0, 1/9, 0), ×2, 8 cm⁻¹, 1.6 km/s, 27 ps, 1.1%; branch 1 at q = (1/11, 0, 1/7), ×4, 9 cm⁻¹, 1.5 km/s, 16 ps, 1.1%. The modes nearest Γ also stand for the longer waves that the mesh misses, so their shares, and those of the lowest frequencies, depend on the mesh. The four-phonon rates are sampled at random, so the lifetime and share of a mode that is scattered mostly that way can be far off.", "It would be 29% higher without four-phonon scattering, the same with one isotope of each element, and 1% lower by relaxation times, which treat every collision as resisting the flow. Tunnelling between modes gives 29% of it, or 0.12 W/(m K), which is left out of the shares of the heat above. Our own correction for the longest sound waves, which phono3py's mesh samples poorly, gives 6% of the conductivity. In grains of 100 nm, whose walls scatter every phonon, it is 0.39 W/(m K), or 93% as much. That includes 0.12 W/(m K) of tunnelling, which was calculated again with the walls' scattering added to the modes' widths. Of the heat in those grains, tunnelling aside, half is carried below 30 cm⁻¹ and nine tenths below 97, and the lowest three branches carry 48%. With tunnelling, the conductivity within such a grain is 0.43 W/(m K) along a, 0.30 along b and 0.46 along c. Tunnelling isn't calculated again for the mean values without four-phonon scattering and with one isotope of each element, but is held at 0.12 W/(m K).", "By the fitted force constants, the lowest optical mode at Γ is 20 cm⁻¹, with 65% of its kinetic energy on Au, 18% on Se and 13% on V; and the lowest mode of the waves that double the cell, at q = (1/2, 1/2, 0), is 20 cm⁻¹, with 51% of its kinetic energy on Ba and 35% on Se. Under 40 cm⁻¹ the fit can be off by tens of cm⁻¹, and can hide a weak instability. A mode can be low because its atoms are heavy, so these shares needn't show which atom is held most loosely.", "At 300 K its phonons are strongly damped. Heat then also shifts their frequencies, which is left out, and can change the value by a third or more.", "A separate calculation of its harmonic spectrum, by frozen waves, found no imaginary mode at its own wavevectors.", "The remaining notes are on the crystal's structure and ground state.", "The magnetic order is undecided, since the lowest states are too close to rank with confidence.", "The ground state's bands, in r²SCAN+rVV10, touch or overlap only slightly, and that functional can close a real gap."]}, "run_times": {"this_property": ["Drawing of randomly displaced supercells: 2 s on 4 vCPUs (AMD EPYC).", "r²SCAN+rVV10 single point, 90 runs (spin-polarised): from 54 s (48 atoms, 18 k-points) to 13 min (80 atoms, 48 k-points) on 16 vCPUs, summing to 5.5 h.", "phono3py and FourPhonon, phonon Boltzmann transport with three-phonon scattering and randomly sampled four-phonon processes, after a fit of force constants to given forces (8 atoms, 1,386 three-phonon q-points): 5.3 min on 16 vCPUs (AMD EPYC).", "Together these used 89 vCPU-hours."]}}